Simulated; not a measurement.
{"reaction": "Zr(vinyl)(OMe)3 → ZrH(OMe)3 + C2H2", "what": "β-Hydride elimination from vinyl in trimethoxo(vinyl)zirconium, in the gas", "ligands": {"vinyl": "vinyl", "OMe": "methoxo"}, "about": "Each species is calculated as one uncharged molecule in vacuum, in its lowest form found, whatever its form in a real solid, liquid or vapour. Molecules are chosen to fill series, and some have never been made.", "series": ["β-Hydride elimination from vinyl in M(vinyl)(OMe)3, in the gas", "β-Hydride elimination from X in Zr(OMe)3X, in the gas", "β-Hydride elimination from vinyl in Zr(vinyl)Z3, in the gas"], "method": {"program": "The DFT code, in Gaussian basis sets, with all electrons and scalar relativity (X2C).", "structures": "Shapes, conformers and spins were searched with the learned potential OrbMol-v2. The lowest few of each spin were then relaxed in PBE0-D3(BJ), which also gave the harmonic vibrations. That used x2c-TZVPPall on C and H, and the energies' basis on other atoms.", "energies": "Single points on those structures, each with a search for lower electronic states, in x2c-TZVPPall (quadruple zeta from K on) with added diffuse functions, and with no counterpoise correction. Open shells are unrestricted, and so is a singlet where that lowers it. Each species has the spin that is lowest in ωB97M-V, which is the main method. ωB97M(2) is a double hybrid.", "CCSD(T)": "On restricted Hartree–Fock orbitals, in x2c-TZVPPall, plus MP2's change on going to x2c-QZVPPall with added diffuse functions. Hf to Hg instead have cc-pwCVTZ-PP and cc-pwCVQZ-PP, with core potentials. The valence is correlated, with any shells just under it, and the rest is frozen. It isn't extrapolated to a complete basis.", "thermal_terms": "An ideal gas at 1 bar, of rigid rotors with PBE0-D3(BJ)'s unscaled harmonic vibrations. The entropy of modes under about 100 cm⁻¹ is damped by Grimme's formula. Only one conformer counts, so entropies and free energies of floppy molecules are rough. All the methods share these terms, and the spin–orbit shift.", "charges_and_bond_orders": "Intrinsic charges and spin populations come from the DFT code's own form of intrinsic atomic orbitals, and bond orders are Wiberg–Mayer indices in similar orbitals.", "spin_orbit_coupling": "Its shift is that of self-consistent two-component PBE0, in a triple-zeta basis with spin–orbit core potentials on heavy atoms. A light degenerate radical has its first-order lowering instead, and a free F, Cl or Br atom has its hydride's shift plus that lowering (an atom's from the DFT code's built-in PBE atom)."}, "check_against_measurements": "This kind of step is unchecked, as the check had no such case. On 16 measured enthalpies of reductive elimination (of H2, CH4, SiH4 or a halogen, mostly from groups 13 and 14), ωB97M-V is off by a mean of 11 kJ/mol (3.7%), and passes the marks that were set beforehand.", "check_of_the_search": "Of 139 random reactions that were searched again, with 2.5 times the effort and other random starts, 0 of 263 species and 2 of 32 saddles came out over 4 kJ/mol lower. The largest fall in a barrier was 41 kJ/mol (13%). The reaction enthalpies moved by a mean of 0.1 kJ/mol (0.04%). That leaves out 1 whose repeat hadn't ended.", "products_less_reactants": {"enthalpy_at_298_K_kJ_per_mol": {"ωB97M-V": 174.0, "PBE0-D3(BJ)": 195.8, "r²SCAN-D4": 189.2, "ωB97M(2)": 171.8, "CCSD(T)": 171.8}, "agreement": "The 5 values agree on its sign. They span 24 kJ/mol, or 14% of ωB97M-V's.", "its_parts_kJ_per_mol": {"ωB97M-V electronic energy": 192.4, "spin–orbit shift": 0.0, "PBE0-D3(BJ) zero-point energy": -19.9, "heating to 298 K": 1.5}, "PBE0-D3(BJ)_entropy_at_298_K_J_per_mol_K": 132, "ωB97M-V_Gibbs_energy_at_1_bar_kJ_per_mol": {"298 K": 135, "500 K": 106, "700 K": 76}, "D3(BJ)_dispersion's_part_of_PBE0's_value_kJ_per_mol": 9.0}, "barrier": {"path": "One step, in the reactant's spin, in which a hydrogen moves from the ligand's β carbon to the centre, through a four-membered ring. No other mechanism was searched, and one may be faster.", "search": "It's the lowest found in 40 tries with the learned potential OrbMol-v2, refined in PBE0-D3(BJ). Only the potential's own saddle, which lies close by, was followed downhill to both sides.", "check_against_measurements": "This reaction counts as unchecked, as the check had too few cases like it. A check on 9 measured activation energies (of β-hydride elimination from alkyls of B, Al and Ga, and of the decay of SiH4, Si2H6 and GeH4) missed its marks, as only 5 gave a saddle in PBE0. With ωB97M-V added for such saddles, 9 of the same cases give one, and ωB97M-V is off by a mean of 10 kJ/mol (6.3%), and most on Si2H6, whose saddle lies under its products. Its changes between like molecules are 83% off, and too few are clear for a verdict.", "from_the_separate_reactants_to_the_saddle_without_tunnelling": {"enthalpy_at_298_K_kJ_per_mol": {"ωB97M-V": 189.8, "PBE0-D3(BJ)": 198.6, "r²SCAN-D4": 188.6, "ωB97M(2)": 190.8, "CCSD(T)": 192.0}, "agreement": "The 5 values agree on its sign. They span 10 kJ/mol, or 5% of ωB97M-V's.", "its_parts_kJ_per_mol": {"ωB97M-V electronic energy": 208.3, "spin–orbit shift": 0.0, "PBE0-D3(BJ) zero-point energy": -18.1, "heating to 298 K": -0.3}, "PBE0-D3(BJ)_entropy_at_298_K_J_per_mol_K": -4, "ωB97M-V_Gibbs_energy_at_1_bar_kJ_per_mol": {"298 K": 191, "500 K": 191, "700 K": 191}, "D3(BJ)_dispersion's_part_of_PBE0's_value_kJ_per_mol": -1.9}, "saddle_in_PBE0-D3(BJ)": {"imaginary_wavenumber_cm⁻¹": 366, "breaking": [{"bond": "C–H", "length_Å": 1.896, "order": 0.2}, {"bond": "Zr–C", "length_Å": 2.529, "order": 0.26}], "forming": [{"bond": "Zr–H", "length_Å": 1.905, "order": 0.58}], "moving_hydrogen's_intrinsic_charge_e": -0.29, "centre's_intrinsic_charge_e": 1.46, "atoms_Å": "Zr 0.000 0.000 0.000; C -1.244 -0.274 2.342; C -0.361 0.562 2.440; H -2.055 -0.916 2.597; H -1.439 -1.075 0.635; H 0.352 1.306 2.714; C -0.650 -1.575 -2.807; O -0.226 -0.816 -1.730; H -0.989 -0.931 -3.626; H 0.165 -2.203 -3.184; H -1.481 -2.230 -2.522; C 3.123 -0.826 0.675; O 1.784 -0.500 0.542; H 3.758 0.058 0.552; H 3.422 -1.566 -0.075; H 3.320 -1.249 1.666; C -0.461 3.208 -0.658; O -0.332 1.877 -0.302; H 0.520 3.689 -0.751; H -0.978 3.307 -1.619; H -1.037 3.758 0.095"}}, "rates": {"method": "Transition-state theory for this one path, with no tunnelling or recrossing. It's capped where the step or its reverse would outrun the collisions of hard spheres 5 Å across. It's the forward rate alone, in the high-pressure limit, so a small molecule at a reactor's pressure can be far slower, and a surface far faster. The rates aren't checked against measurements, and an error of 10 kJ/mol changes one 8-fold at 300 °C. The methods share their entropies, whose error can be tenfold too, and isn't in the spread.", "200 °C": {"log10_of_the_rate_per_s": {"ωB97M-V": -8.1, "PBE0-D3(BJ)": -9.1, "r²SCAN-D4": -8.0, "ωB97M(2)": -8.2, "CCSD(T)": -8.4}, "spread_across_methods_in_powers_of_ten": 1.1, "in_ωB97M-V": {"set_by": "the saddle", "ΔH_kJ_per_mol": 191, "log10_of_the_prefactor_of_exp(−ΔH/RT)_per_s": 12.9}}, "300 °C": {"log10_of_the_rate_per_s": {"ωB97M-V": -4.3, "PBE0-D3(BJ)": -5.1, "r²SCAN-D4": -4.2, "ωB97M(2)": -4.4, "CCSD(T)": -4.5}, "spread_across_methods_in_powers_of_ten": 0.9, "in_ωB97M-V": {"set_by": "the saddle", "ΔH_kJ_per_mol": 191, "log10_of_the_prefactor_of_exp(−ΔH/RT)_per_s": 13.1}}, "400 °C": {"log10_of_the_rate_per_s": {"ωB97M-V": -1.7, "PBE0-D3(BJ)": -2.3, "r²SCAN-D4": -1.6, "ωB97M(2)": -1.7, "CCSD(T)": -1.8}, "spread_across_methods_in_powers_of_ten": 0.8, "in_ωB97M-V": {"set_by": "the saddle", "ΔH_kJ_per_mol": 191, "log10_of_the_prefactor_of_exp(−ΔH/RT)_per_s": 13.2}}}, "species": [{"species": "Zr(vinyl)(OMe)3", "name": "trimethoxo(vinyl)zirconium", "formula": "C5H12O3Zr", "spin": "singlet", "starts_relaxed": {"by the learned potential": 40, "by DFT, until clearly higher": 2}, "in_PBE0-D3(BJ)": {"bonds_to_the_centre": [{"ligand": "vinyl", "count": 1, "distances_Å": {"Zr–C": 2.239}, "bond_order": 0.79, "relaxed_force_constant_N_per_m": 184, "ligand's_intrinsic_charge_e": -0.42}, {"ligand": "OMe", "count": 3, "distances_Å": {"Zr–O": 1.92}, "bond_order": 0.99, "relaxed_force_constant_N_per_m": 375, "ligand's_intrinsic_charge_e": -0.38}], "angles_degrees": {"C–Zr–O": [105, 106], "O–Zr–O": [112, 113]}, "centre's_charge_e": {"intrinsic": 1.55, "Bader": 2.54}, "dipole_moment_D": 2.04, "highest_filled_level_eV": -7.0, "orbital_gap_eV": 6.5, "zero_point_energy_kJ_per_mol": 432.9, "entropy_at_298_K_J_per_mol_K": 532, "strongest_harmonic_infrared_bands_[cm⁻¹,km/mol]": [[534, 259], [1208, 1334], [1250, 179], [3008, 353], [3074, 174]], "atoms_Å": "Zr 0.000 0.000 0.000; C -2.236 -1.209 1.858; C -1.208 -0.356 1.852; H -2.843 -1.407 2.741; H -2.531 -1.763 0.968; H -1.003 0.143 2.803; C -1.228 -1.868 -2.428; O -0.786 -1.120 -1.347; H -1.512 -1.219 -3.263; H -0.447 -2.553 -2.775; H -2.103 -2.463 -2.147; C 3.136 -0.827 0.614; O 1.802 -0.492 0.431; H 3.775 0.058 0.529; H 3.461 -1.559 -0.133; H 3.286 -1.264 1.606; C -0.187 3.196 -0.800; O -0.151 1.871 -0.394; H 0.814 3.640 -0.775; H -0.574 3.281 -1.821; H -0.835 3.780 -0.140"}}, {"species": "ZrH(OMe)3", "name": "hydridotrimethoxozirconium", "formula": "C3H10O3Zr", "spin": "singlet", "starts_relaxed": {"by the learned potential": 32, "by DFT, until clearly higher": 1}, "in_PBE0-D3(BJ)": {"bonds_to_the_centre": [{"ligand": "H", "count": 1, "distances_Å": {"Zr–H": 1.874}, "bond_order": 0.83, "relaxed_force_constant_N_per_m": 151, "ligand's_intrinsic_charge_e": -0.36}, {"ligand": "OMe", "count": 3, "distances_Å": {"Zr–O": 1.913}, "bond_order": 1.01, "relaxed_force_constant_N_per_m": 387, "ligand's_intrinsic_charge_e": -0.37}], "angles_degrees": {"H–Zr–O": [106], "O–Zr–O": [113]}, "centre's_charge_e": {"intrinsic": 1.47, "Bader": 2.5}, "dipole_moment_D": 2.9, "highest_filled_level_eV": -7.35, "orbital_gap_eV": 7.01, "zero_point_energy_kJ_per_mol": 341.6, "entropy_at_298_K_J_per_mol_K": 464, "strongest_harmonic_infrared_bands_[cm⁻¹,km/mol]": [[582, 430], [1206, 1340], [1632, 380], [3012, 315], [3082, 199]], "atoms_Å": "Zr 0.000 0.000 0.000; H -0.696 -1.569 -0.754; C 2.062 -0.812 2.438; O 1.179 -0.575 1.393; H 1.686 -0.382 3.371; H 2.193 -1.888 2.585; H 3.043 -0.373 2.226; C -2.488 1.809 1.182; O -1.511 0.974 0.655; H -2.536 2.751 0.626; H -2.279 2.038 2.232; H -3.468 1.327 1.125; C 1.611 1.687 -2.327; O 0.908 0.903 -1.421; H 1.586 1.231 -3.321; H 1.172 2.687 -2.398; H 2.657 1.790 -2.023"}}, {"species": "C2H2", "name": "acetylene", "formula": "C2H2", "smiles": "C#C", "spin": "singlet"}], "run_times": ["search over shapes, conformers and spins, with the learned potential OrbMol-v2, 3 runs (4 to 21 atoms): 14 to 183 s each on 4 vCPUs (AMD EPYC).", "PBE0-D3(BJ) relaxations and vibrations, in the DFT code, 2 runs (17 to 21 atoms): 176 to 366 s each on 8 vCPUs (AMD EPYC).", "single points in four functionals, with PBE0's charges and bond orders, in the DFT code, 3 runs (17 to 21 atoms): 104 to 191 s each on 8 vCPUs (AMD EPYC).", "PBE0-D3(BJ) relaxations and vibrations, in the DFT code (4 atoms): 8 s on 4 vCPUs (AMD EPYC).", "single points in four functionals, with PBE0's charges and bond orders, in the DFT code (4 atoms): 18 s on 4 vCPUs (AMD EPYC).", "PBE0 single points without and with spin–orbit coupling, in the DFT code, 2 runs (21 atoms): 15 to 17 s each on 8 vCPUs (AMD EPYC).", "CCSD(T) in a triple-zeta basis, and MP2 in a quadruple-zeta one, in the DFT code, 2 runs (21 atoms): 552 to 597 s each on 32 vCPUs (AMD EPYC).", "PBE0 single points without and with spin–orbit coupling, in the DFT code, 2 runs (4 to 17 atoms): 5 to 13 s each on 4 vCPUs (AMD EPYC).", "CCSD(T) in a triple-zeta basis, and MP2 in a quadruple-zeta one, in the DFT code (17 atoms): 329 s on 16 vCPUs (AMD EPYC).", "CCSD(T) in a triple-zeta basis, and MP2 in a quadruple-zeta one, in the DFT code (4 atoms): 8 s on 4 vCPUs (AMD EPYC).", "search for the saddle point, with the learned potential OrbMol-v2 (21 atoms): 642 s on 4 vCPUs (AMD EPYC).", "PBE0-D3(BJ) saddle search and vibrations, in the DFT code (21 atoms): 221 s on 8 vCPUs (AMD EPYC)."]}